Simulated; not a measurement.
{"property": "how strain changes a point defect's energies", "host": "WC-type TaN", "formula": "TaN", "defect": "Cd on a site of Ta", "symbol": "Cd_Ta", "method": "Plane-wave PAW DFT, in a supercell of 96 sites with 5×5×4 k-points, Methfessel–Paxton smearing of 0.2 eV and the defect's own symmetry, at 0 K and without vibrations, dispersion or spin–orbit coupling. It started on that site and was rattled and relaxed, and no other site was searched. PBEsol relaxed the atoms to 0.005 eV/Å without strain, and to 0.01 at each strain of the series. r²SCAN and RPBE each moved the atoms again, without strain. Each method has its own lattice and elastic constants, and its cutoff's middle is 510 eV in PBEsol, 570 eV in r²SCAN and 510 eV in RPBE. Each relaxed cell was searched for lower electronic states of that symmetry. A strained one starts from the unstrained structure and magnetic order, so another form may come lower under strain. Dipoles come from the stress less the perfect supercell's, averaged over the defect's own symmetry.", "known_error": "On about 4×4×4 k-points the main method (PBEsol, or RPBE in Fe, Co and Ni) missed 63 measured volumes of solutes and vacancies in elemental metals by just over 25% of their mean size on average, with every clear sign right, which narrowly fails a mark that was set beforehand. It was worst in iron and for both vacancies that were checked, whose contractions came out about twice the measured ones. No compound was checked. The series' departures from straight lines depend on the k-mesh, and are unsure.", "definitions": "Strain and stress are positive in tension. The conventional cell's a lies along x and its b in the plane of x and y, and tensors are listed as xx, yy, zz, yz, xz and xy. The elastic dipole is minus the formation energy's slope in the strain, with the atoms' chemical potentials fixed. The relaxation volume is that energy's slope in the pressure, where 1 Å³ is 6.24 meV/GPa. It's the crystal's change of volume at a fixed number of sites. An atom's listed neighbours are only its nearest, and may leave out bonds that are over about a tenth longer. Under biaxial strain the crystal is a film on the named plane with a free face, and under uniaxial stress a bar along the named direction with free sides, both by linear elasticity.", "notes": ["In this host the slopes under biaxial strain or uniaxial stress may depend on the k-mesh. In three of eight repeats on a finer k-mesh in non-cubic metals, a single defect's slope under biaxial strain or uniaxial stress moved by 12 to 17%, while its volume held."], "host_crystal": {"space_group": "P-6m2", "a_b_c_Å": {"PBEsol": [2.924, 2.924, 2.871], "r²SCAN": [2.936, 2.936, 2.885], "RPBE": [2.964, 2.964, 2.913]}, "volume_per_atom_Å3": {"PBEsol": 10.63, "r²SCAN": 10.77, "RPBE": 11.08}, "bulk_modulus_GPa": {"PBEsol": 359, "r²SCAN": 356, "RPBE": 319}, "elastic_constants_in_PBEsol_GPa": {"C11": 666, "C12": 216, "C13": 156, "C33": 852, "C44": 254, "C66": 225}}, "structure_in_PBEsol": {"point_group_within_0.04_Å": "-6m2", "in_words": "One Cd has 6 N at 2.37 Å, and lies on a site of Ta, which in the perfect crystal has 6 neighbours at a mean 2.22 Å.", "nearest_atoms_Å": ["Cd 0.00 0.00 0.00", "N 0.00 1.82 -1.52", "N 1.57 -0.91 -1.52", "N -1.57 -0.91 -1.52", "N 0.00 1.82 1.52", "N 1.57 -0.91 1.52", "N -1.57 -0.91 1.52"]}, "Bader_charges_and_volumes_in_PBEsol": "Cd +0.63 e and 12.9 Å³; the perfect host's N -1.57 e and 9.6 Å³; the perfect host's Ta +1.57 e and 11.6 Å³", "elastic_dipole_eV": {"PBEsol": [10.3, 10.3, 2.1, 0.0, 0.0, 0.0], "r²SCAN": [10.8, 10.8, 2.6, 0.0, 0.0, 0.0], "RPBE": [10.8, 10.8, 3.8, 0.0, 0.0, 0.0]}, "relaxation_volume_Å3": {"PBEsol": 3.5, "r²SCAN": 3.8, "RPBE": 4.4}, "slopes_of_the_formation_energy": {"meV_per_%_of_biaxial_strain": {"(0 0 1)": {"PBEsol": -198, "r²SCAN": -207, "RPBE": -203}}, "meV_per_%_of_strain_under_uniaxial_stress": {"[1 0 0]": {"PBEsol": -70, "r²SCAN": -73, "RPBE": -72}}}, "agreement_of_the_methods": "Each of the defect's volumes and slopes has 3 methods. Of the 3 that aren't close to zero, they agree on every sign, and their range is a median 5% of the largest size.", "series_in_PBEsol": {"hydrostatic_pressure": {"volume_change_%": [-1.5, 0.0, 1.5], "pressure_GPa": [5.57, 0.0, -5.19], "defect": {"change_in_formation_energy_meV": [116, 0, -121], "mean_distance_from_Cd_to_its_6_nearest_N_Å": [2.351, 2.366, 2.382]}}, "biaxial_strain_on_(0 0 1)": {"strain_%": [-2.0, -1.0, 0.0, 1.0, 2.0], "stress_GPa": [-17.87, -8.59, 0.0, 7.93, 15.24], "volume_change_per_unit_strain": 1.63, "defect": {"change_in_formation_energy_meV": [366, 190, 0, -204, -421], "mean_distance_from_Cd_to_its_6_nearest_N_Å": [2.337, 2.351, 2.366, 2.382, 2.398]}}, "uniaxial_stress_along_[1 0 0]": {"strain_%": [-1.0, 0.0, 1.0], "stress_GPa": [-6.01, 0.0, 5.63], "volume_change_per_unit_strain": 0.58, "defect": {"change_in_formation_energy_meV": [75, 0, -65], "mean_distance_from_Cd_to_its_6_nearest_N_Å": [2.361, 2.366, 2.372]}}}, "run_times": ["PBEsol relaxation, in the DFT code (96 atoms): 40 s on 32 vCPUs (AMD EPYC).", "PBEsol relaxation and search for lower states of the perfect supercell, in the DFT code (96 atoms): 102 s on 32 vCPUs (AMD EPYC).", "PBEsol relaxation and search for lower states, in the DFT code (96 atoms): 750 s on 32 vCPUs (Intel Xeon).", "PBEsol relaxations and searches for lower states under strain of the perfect supercell, in the DFT code, 3 runs (96 atoms): 244 to 500 s each on 32 vCPUs (AMD EPYC).", "PBEsol relaxations and searches for lower states under strain, in the DFT code, 3 runs (96 atoms): 758 to 991 s each on 32 vCPUs (AMD EPYC, Intel Xeon).", "r²SCAN relaxation and search for lower states of the perfect supercell, in the DFT code (96 atoms): 177 s on 32 vCPUs (AMD EPYC).", "r²SCAN relaxation and search for lower states, in the DFT code (96 atoms): 569 s on 32 vCPUs (AMD EPYC).", "RPBE relaxation and search for lower states of the perfect supercell, in the DFT code (96 atoms): 99 s on 32 vCPUs (AMD EPYC).", "RPBE relaxation and search for lower states, in the DFT code (96 atoms): 352 s on 32 vCPUs (AMD EPYC)."]}